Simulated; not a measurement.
{"formula": "Sc2Pt4GaAl", "space_group": "P4/mmm", "property": "Bader charges", "method": {"name": "r²SCAN, with Bader's analysis of the density", "program": "our DFT code", "known_error": "In our tests on over 100 crystals, our DFT code's and VASP's mean charges of an element differed by 0.01 e in the median, and by about 0.3 e at most, in perchlorates, where our DFT code's match a calculation with all the electrons."}, "notes": ["A Bader charge is not an oxidation state: in a salt it's usually smaller, and in an alloy it also counts how the atoms share the space.", "Our own script averages the atoms' charges, and gives any maximum of the density on a bond between two like atoms of a non-metal or metalloid to those atoms.", "Electrons between the atoms, as in an electride, count as an atom's unless the density has a maximum there.", "The values leave out spin–orbit coupling."], "caution": "The crystal's structure or ground state is in some doubt; see the notes after the results.", "values": {"mean_charges_e": {"Sc": 1.68, "Pt": -1.46, "Ga": 0.58, "Al": 1.9}, "mean_basin_volumes_Å3": {"Sc": 9.3, "Pt": 22.6, "Ga": 12.7, "Al": 6.6}}, "structure": {"cell": {"a": 4.475, "c": 6.411}, "sites": [["Sc", "1a", 0, 0, 0], ["Sc", "1d", 0.5, 0.5, 0.5], ["Pt", "4i", 0, 0.5, 0.2458], ["Ga", "1b", 0, 0, 0.5], ["Al", "1c", 0.5, 0.5, 0]], "relaxed_in": "r²SCAN", "starting_structure": "a calculated one from the Open Quantum Materials Database"}, "ground_state": {"method": "r²SCAN", "program": "our DFT code", "energy_above_hull_meV_per_atom": 92, "magnetic_order": "none"}, "notes_on_the_results": {"notes": ["The remaining notes are on the crystal's structure and ground state.", "Started from a learned potential's guess instead, DFT relaxes the crystal into another form, with space group P4/mmm and 15.80 Å³ per atom, which is 8 meV per atom lower, and which the energy above the hull doesn't count."]}, "run_times": {"this_property": ["Our DFT code, r²SCAN single point with Bader charges (8 atoms, 640 k-points): 39 s on 4 vCPUs (Intel Xeon)."]}}